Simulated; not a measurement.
{"formula": "NiPt", "space_group": "Pmmn", "property": "Bader charges", "method": {"name": "r²SCAN, with Bader's analysis of the density", "program": "our DFT code", "known_error": "In our tests on over 100 crystals, our DFT code's and VASP's mean charges of an element differed by 0.01 e in the median, and by about 0.3 e at most, in perchlorates, where our DFT code's match a calculation with all the electrons."}, "notes": ["A Bader charge is not an oxidation state: in a salt it's usually smaller, and in an alloy it also counts how the atoms share the space.", "Our own script averages the atoms' charges, and gives any maximum of the density on a bond between two like atoms of a non-metal or metalloid to those atoms.", "Electrons between the atoms, as in an electride, count as an atom's unless the density has a maximum there.", "The values leave out spin–orbit coupling.", "The remaining notes are on the crystal's structure and ground state.", "r²SCAN can give a metal moments that are too large, or that the real one lacks, and can choose the wrong order."], "caution": "The crystal's structure or ground state is in some doubt; see the notes after the results.", "structure": {"origin_choice": 2, "cell": {"a": 2.694, "b": 3.711, "c": 5.286}, "sites": [["Ni", "2a", 0.25, 0.25, 0.1226], ["Pt", "2a", 0.25, 0.25, 0.645]], "relaxed_in": "r²SCAN", "starting_structure": "a calculated one from the Alexandria database"}, "values": {"mean_charges_e": {"Ni": 0.35, "Pt": -0.35}, "mean_basin_volumes_Å3": {"Ni": 10.4, "Pt": 16.0}}, "ground_state": {"method": "r²SCAN", "program": "our DFT code", "energy_above_hull_meV_per_atom": 60, "magnetic_order": "ferromagnetic"}, "notes_on_the_results": {"notes": ["The remaining notes are on the crystal's structure and ground state.", "The crystal lies 60 meV per atom above another structure of this formula, one from the Materials Project in space group P4/mmm."]}, "run_times": {"this_property": ["Our DFT code, r²SCAN single point with Bader charges (4 atoms, 4,180 k-points, spin-polarised): 54 s on 16 vCPUs (AMD EPYC)."]}}